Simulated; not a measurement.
{"formula": "Pr2Be2GeO7", "space_group": "P-42_1m", "property": "orbital make-up of the electronic states", "method": {"name": "r²SCAN, with Löwdin's projections of the states", "program": "our DFT code", "known_error": "In our tests on 61 crystals, our DFT code and VASP agreed within 0.05 eV on a centre and 1 point on a share nine times in ten, but another choice of orbitals often changes a share by 10 to 60% of itself, and typically moves a centre by 0.1 eV, or by 0.3 for an early metal's d and 0.7 for a metal's p."}, "notes": ["Our DFT code projects the states on free atoms' orbitals, made orthogonal by Löwdin's method, and our own script averages over energy, so counts and shares are approximate.", "A shell's centre is the mean energy of the middle 80% of its filled states, over all its element's atoms, and its marks are the means around their 10% and 90% points. Its count includes its share of the bonds, so a formally empty shell has one too.", "What a shell has below the lowest energy that is counted, as in the 2s bands of N, O and F, is left out, so its count can be short.", "Energies are from the valence-band top, and states are counted down to −12 eV, or −17 for Ge 4s. A shell may have gaps between its marks, so its centre is a mean and needn't be a level. Weight in a distant band can pull a mark far out, and the centre too.", "The shares of the highest filled and the lowest empty state are means over any states that are degenerate with them. Those within 0.3 eV can differ, since a flatter band nearby can outweigh that state.", "The d shell of Pr is wide enough to take in part of the neighbours' states, so its weight in the filled states can be too high.", "The remaining notes are on the crystal's structure and ground state.", "Pr is calculated as trivalent, with its 4f electrons held in the core, so their moment and levels are left out. Its PAW file is pslibrary's, regenerated with an added f projector that was set by agreement with VASP.", "Pr's filled 4f level can really lie above the anions' bands, and narrow the gap greatly.", "The gap in r²SCAN is usually too narrow, unless a real 4f level lies inside it."], "caution": "Some of these results are doubtful; see the notes after them.", "values": {"filled_shells": {"Pr 5d": {"electrons_per_atom": 1.1, "centre_eV": -2.19, "lower_mark_eV": -4.5, "upper_mark_eV": -0.6}, "Ge 4s": {"electrons_per_atom": 0.6, "centre_eV": -7.19, "lower_mark_eV": -8.2, "upper_mark_eV": -5.7}, "Ge 4p": {"electrons_per_atom": 1.0, "centre_eV": -4.26, "lower_mark_eV": -5.2, "upper_mark_eV": -2.7}, "O 2p": {"electrons_per_atom": 5.0, "centre_eV": -2.08, "lower_mark_eV": -4.6, "upper_mark_eV": -0.4}}, "shares_within_0.3_eV_of_the_valence_band_top_percent": {"O 2p": 93, "Pr 5d": 2, "the rest": 4}, "shares_within_0.3_eV_of_the_conduction_band_bottom_percent": {"Pr 5d": 19, "O 2p": 12, "Ge 4s": 10, "the rest": 59}, "shares_of_the_highest_filled_state_percent": {"O 2p": 91, "Pr 5d": 3, "the rest": 6}, "shares_of_the_lowest_empty_state_percent": {"Pr 5d": 14, "Ge 4s": 10, "O 2p": 9, "the rest": 67}}, "structure": {"cell": {"a": 7.627, "c": 4.925}, "sites": [["Pr", "4e", 0.1597, 0.6597, 0.4956], ["Be", "4e", 0.367, 0.867, 0.0392], ["Ge", "2a", 0, 0, 0], ["O", "2c", 0, 0.5, 0.8324], ["O", "4e", 0.3583, 0.8583, 0.7196], ["O", "8f", 0.0769, 0.1732, 0.7987]], "relaxed_in": "r²SCAN", "starting_structure": "a measured one from the Crystallography Open Database"}, "ground_state": {"method": "r²SCAN", "program": "our DFT code", "energy_above_hull_meV_per_atom": 0, "magnetic_order_without_4f_moments": "none"}, "notes_on_the_results": {"notes": ["The rest of the states lies in shells that aren't named, such as most elements' outer s, or in no orbital, as between the atoms. At the conduction-band bottom it is so large that the named shells are a poor description. Most metals' empty p shells aren't projected on, so their neighbours' counts and shares take in part of that weight."]}, "run_times": {"this_property": ["Our DFT code, r²SCAN single point with density of states (24 atoms, 80 k-points, 704-point k-mesh for the density of states): 47 s on 16 vCPUs (AMD EPYC)."]}}